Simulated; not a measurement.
{"formula": "HfTa2Rh5", "space_group": "Pbam", "property": "electric field gradients and quadrupole couplings", "method": {"name": "r²SCAN", "program": "dft", "known_error": "In our tests on 74 crystals, 83 quadrupole couplings of various elements lay typically 10% from the measured ones, and within 25% four times in five, though small ones can be far off."}, "notes": ["The gradients are for atoms at rest. Vzz is the tensor's principal value of largest size. A coupling is the size of eQVzz/h, for the isotope's tabulated quadrupole moment Q (Stone, IAEA, INDC(NDS)-0833, 2021). A site's number counts its element's sites in the structure's order.", "Spin–orbit coupling is left out, which can move the gradients at and beside Hf and Ta. In our tests it moved some heavy elements' by next to nothing, and Bi's in Bi₂Se₃ by over half."], "caution": "Some of these results are doubtful; see the notes after them.", "values": {"sites": {"Hf": {"Vzz_1e21_V_per_m2": 8.37, "asymmetry": 0.51, "Vzz_axis": "at 73° to its shortest bond (to Rh)", "isotope": "177Hf", "quadrupole_coupling_size_MHz": 682, "highest_NQR_line_MHz": 142}, "Ta": {"Vzz_1e21_V_per_m2": -4.28, "asymmetry": 0.49, "isotope": "181Ta", "quadrupole_coupling_size_MHz": 328, "highest_NQR_line_MHz": 68.5}, "Rh1": {"Vzz_1e21_V_per_m2": -3.68, "asymmetry": 0.64}, "Rh2": {"Vzz_1e21_V_per_m2": -4.26, "asymmetry": 0.96}, "Rh3": {"Vzz_1e21_V_per_m2": -2.61, "asymmetry": 0.63}}}, "structure": {"cell": {"a": 5.538, "b": 11.03, "c": 4.077}, "sites": [["Hf", "2a", 0, 0, 0], ["Ta", "4h", 0.177, 0.3536, 0.5], ["Rh", "2c", 0, 0.5, 0], ["Rh", "4g", 0.0613, 0.7534, 0], ["Rh", "4h", 0.2082, 0.1154, 0.5]], "relaxed_in": "r²SCAN", "starting_structure": "a calculated one from the Alexandria database"}, "ground_state": {"method": "r²SCAN", "program": "dft", "energy_above_hull_meV_per_atom": 85, "magnetic_order": "none"}, "notes_on_the_results": {"notes": ["At Ta, Rh1, Rh2 and Rh3, a coarser mesh of k-points may change the gradient by up to a quarter, or by 0.04 × 10²¹ V/m² where it is small.", "Where the asymmetry is near 1, Vzz's sign and axis say little."]}, "run_times": {"this_property": ["r²SCAN single point with electric field gradients, 2 runs (16 atoms): 30 s (704 k-points) and 30 s (378 k-points) on 16 vCPUs (Intel Xeon)."]}}